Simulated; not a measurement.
{"material": "amorphous La₆₁Al₃₉ oxynitride with 5% N", "nominal_atomic_percent": {"Al": 15.83, "La": 24.76, "N": 2.97, "O": 56.44}, "how_its_cells_were_made": "The learned potential PET-MAD-S 1.6 cooled 6 melts of about 101 atoms (starting temperature 3300 to 4100 K) at 73 to 89 K/ps, with its pressure corrected to DFT's, to 45% of their starting temperature, and then to 300 K in a few ps. VASP, in r²SCAN+rVV10 without spin, then relaxed each glass's atoms and volume at 0 K. Springs kept the hot anions from pairing. So fast a quench leaves more disorder than a real glass has, and the composition may really crystallise or unmix.", "cell": "Number 1 of 6. One cell's values scatter about the glass's.", "atoms_in_the_cell": {"Al": 16, "La": 25, "N": 3, "O": 57}, "structure": {"method": "A learned potential's quench, last relaxed in r²SCAN+rVV10 by our DFT code.", "cubic_cell_side_angstrom": 11.49, "positions_angstrom": {"Al": [[6.83, 0.95, 9.37], [1.11, 5.71, 9.39], [5.8, 8.21, 6.23], [3.07, 3.57, 10.08], [5.29, 10.66, 4.71], [2.03, 10.28, 1.33], [8.28, 1.1, 1.41], [9.98, 1.58, 9.9], [7.49, 10.48, 6.95], [1.21, 3.3, 4.74], [7.41, 1.1, 4.74], [8.82, 7.89, 6.29], [8.71, 1.94, 7.32], [5.34, 9.61, 9.11], [10.09, 3.91, 1.7], [1.89, 6.43, 4.18]], "La": [[9.56, 5.05, 9.63], [2.68, 9.87, 6.47], [8.05, 9.73, 3.04], [5.49, 4.02, 4.02], [0.16, 9.06, 3.69], [6.42, 6.91, 0.17], [0.69, 1.99, 0.64], [1.88, 11.23, 9.68], [10.46, 1.21, 3.66], [4.16, 8.23, 2.74], [10.39, 9.91, 0.25], [3.19, 5.52, 6.69], [5.04, 11.45, 0.75], [0.87, 2.69, 7.94], [11.32, 6.59, 0.92], [9.97, 4.76, 5.67], [4.38, 2.04, 7.04], [0.0, 7.56, 7.58], [2.88, 0.92, 3.61], [8.18, 6.17, 3.02], [6.82, 5.28, 7.43], [6.51, 3.51, 11.3], [3.0, 4.73, 1.59], [10.83, 11.11, 6.57], [3.09, 7.88, 10.54]], "N": [[9.89, 8.29, 2.04], [11.22, 6.75, 10.03], [9.81, 2.12, 1.41]], "O": [[6.65, 1.58, 0.96], [1.29, 9.38, 11.42], [10.26, 7.48, 5.37], [5.08, 6.89, 7.03], [1.08, 10.98, 5.14], [9.91, 10.48, 4.39], [6.58, 7.99, 2.24], [9.29, 5.21, 0.74], [7.5, 0.59, 7.74], [0.3, 5.0, 7.93], [2.12, 0.68, 7.66], [2.09, 2.11, 10.16], [7.64, 5.13, 5.06], [2.65, 2.87, 5.62], [9.79, 4.4, 3.37], [6.5, 4.98, 1.9], [2.68, 0.44, 1.01], [2.44, 9.84, 3.01], [10.16, 1.32, 8.12], [2.18, 6.84, 8.49], [8.99, 6.6, 7.51], [3.09, 3.8, 8.34], [0.35, 4.26, 1.35], [6.14, 9.49, 7.5], [2.1, 5.0, 10.64], [5.98, 1.99, 5.01], [4.25, 3.66, 11.34], [8.97, 9.53, 7.07], [0.27, 10.96, 1.89], [4.75, 9.02, 5.1], [3.75, 9.5, 0.73], [7.33, 8.0, 5.41], [6.96, 10.91, 5.29], [8.43, 10.87, 1.0], [8.85, 1.51, 5.64], [1.02, 5.05, 4.81], [8.65, 3.65, 7.57], [1.53, 7.03, 2.59], [3.61, 9.79, 8.86], [5.68, 2.24, 9.17], [11.32, 2.71, 5.69], [10.83, 3.1, 10.03], [1.78, 7.67, 5.47], [5.43, 8.17, 10.07], [5.31, 10.77, 2.98], [3.88, 2.93, 2.74], [8.26, 1.64, 10.15], [7.18, 5.35, 9.91], [0.66, 9.73, 7.89], [8.06, 0.82, 3.17], [6.04, 10.99, 9.95], [5.09, 4.19, 6.41], [1.07, 2.32, 3.27], [3.59, 5.87, 3.97], [11.11, 0.37, 10.5], [4.07, 0.07, 5.55], [4.16, 6.68, 0.8]]}}, "density": {"method": "The volume that VASP's r²SCAN+rVV10 gave after the learned potential's quench.", "known_error": "It was 4% from the measured density (root mean square) in 45 oxide glasses and dense films.", "g_per_cm3": 5.32}, "thermal_conductivity": {"method": "Calculated by the harmonic theory of Allen and Feldman, in r²SCAN+rVV10 without spin, by our plane-wave PAW DFT code. That relaxed the cell's atoms again at its volume, to 0.003 eV/Å, and found its force constants by perturbation theory, at 500 eV and Γ. They were interpolated to 4×4×4 wavevectors, with the long-ranged forces of the Born charges. A mode's diffusivity sums its couplings to the others by the heat flux, and we gave that sum's delta function a Gaussian's standard deviation of 0.98 meV, which is four spacings of the lower half of the modes. The modes have Bose–Einstein statistics, and the structure is frozen at every temperature. Anharmonicity, the long free paths of sound waves, any electrons' heat and a film's interfaces are left out.", "known_error": "It usually reads low, and it failed its check on films. For about 55 bulk oxide glasses at room temperature, it gave a median 0.8 of the measured value, and 0.65 to 1.1 for eight in ten. About a quarter of those were measured as diffusivities, which we multiplied by our own heat capacities. For 19 oxide and nitride films the median was 0.8 too, but that range was 0.5 to 1.6, and it predicted the changes between one laboratory's films no better than assuming none. In–Zn and In–Ga–Zn oxides read 0.45 to 0.75, and no oxide of Hf or Zr could be checked. Other temperatures are nearly unchecked, and the cold values can be much lower still, as Si₃N₄'s was at 100 K.", "cautions": ["Some of these results are doubtful; see the notes after them."], "at_300_k_w_per_m_k": 0.75, "along_x_y_and_z_at_300_k_w_per_m_k": [0.757, 0.774, 0.718], "by_temperature_w_per_m_k": {"100 K": 0.404, "150 K": 0.545, "200 K": 0.641, "250 K": 0.705, "300 K": 0.75, "400 K": 0.803, "500 K": 0.832, "600 K": 0.849}, "notes_on_the_results": {"cautions": ["In this cell, some interpolated modes away from Γ are imaginary, and are left out."]}}, "dielectric_response": {"method": "Perturbation theory in r²SCAN+rVV10 by our DFT code, on a shifted 2×2×2 mesh, with the ions' part from the harmonic modes at Γ. One soft mode can dominate that part in a cell.", "known_error": "These weren't themselves checked against measurements. In 356 oxide cells both constants were a median 2% above those of a method in VASP, whose static constant erred by about 25% against measured oxides. That one was 1.6 to 1.8 times too high for five of nine films with much La or Zr, and only 0.4 to 0.6 of the four highest measured constants, those of Nb₂O₅, SrTa₂O₆, LaLuO₃ and a bismuth borate.", "electronic_dielectric_constant": 3.9, "static_dielectric_constant": 21.1, "mean_born_charges_e": {"Al": 2.66, "La": 3.98, "N": -2.91, "O": -2.34}}, "run_times": ["r²SCAN+rVV10 relaxation, perturbation theory with a field and Allen–Feldman sums in our DFT code (101 atoms): 618 s on 16 vCPUs (AMD EPYC)."]}